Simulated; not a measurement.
{"formula": "Ti2TaCo3", "space_group": "Imma", "property": "orbital make-up of the electronic states", "method": {"name": "r²SCAN, with Löwdin's projections of the states", "program": "our DFT code", "known_error": "In our tests on 61 crystals, our DFT code and VASP agreed within 0.05 eV on a centre and 1 point on a share nine times in ten, but another choice of orbitals often changes a share by 10 to 60% of itself, and typically moves a centre by 0.1 eV, or by 0.3 for an early metal's d and 0.7 for a metal's p."}, "notes": ["Our DFT code projects the states on free atoms' orbitals, made orthogonal by Löwdin's method, and our own script averages over energy, so counts and shares are approximate.", "A shell's centre is the mean energy of the middle 80% of its filled states, over all its element's atoms, and its marks are the means around their 10% and 90% points. Its count includes its share of the bonds, so a formally empty shell has one too.", "Energies are from the Fermi level, and states are counted down to −12 eV, or −17 for Ti 3d and Ta 5d. A shell may have gaps between its marks, so its centre is a mean and needn't be a level. Weight in a distant band can pull a mark far out, and the centre too.", "Densities of states are of both spins, and are converged to about 5%, except beside narrow peaks and in dips. Those at the Fermi level are averaged over about 0.1 eV, so beside a steep edge they take in its tail.", "The rest of the states lies in shells that aren't named, such as most elements' outer s, or in no orbital, as between the atoms. Most metals' empty p shells aren't projected on, so their neighbours' counts and shares take in part of that weight.", "These states are calculated without spin–orbit coupling, which would split Ta 5d.", "The remaining notes are on the crystal's structure and ground state.", "r²SCAN puts the magnetic metals Cr, Fe and Co too low in energy beside many of their compounds, so one that has been made can seem unstable, most of all where that element is among its competing phases.", "r²SCAN can give a metal moments that are too large, or that the real one lacks, and can choose the wrong order."], "values": {"filled_shells": {"Ti 3d": {"electrons_per_atom": 2.9, "centre_eV": -2.28, "lower_mark_eV": -4.3, "upper_mark_eV": -0.5}, "Ta 5d": {"electrons_per_atom": 4.2, "centre_eV": -2.71, "lower_mark_eV": -4.8, "upper_mark_eV": -0.5}, "Co 3d": {"electrons_per_atom": 7.7, "centre_eV": -2.69, "lower_mark_eV": -4.2, "upper_mark_eV": -1.4}}, "states_at_the_fermi_level_per_eV_per_atom": 0.6, "mean_states_per_eV_per_atom_in_ranges_from_the_fermi_level": {"−1.5 to 0 eV": 0.72, "−0.3 to 0 eV": 0.61, "0 to 0.3 eV": 0.68, "0 to 1.5 eV": 1.19}, "shares_at_the_fermi_level_percent": {"Ti 3d": 41, "Ta 5d": 25, "Co 3d": 19, "the rest": 14}, "states_at_the_fermi_level_per_eV_per_atom_of_its_element": {"Ti 3d": 0.74, "Ta 5d": 0.91, "Co 3d": 0.23}}, "structure": {"cell": {"a": 4.259, "b": 6.046, "c": 12.79}, "sites": [["Ti", "4e", 0, 0.25, 0.1661], ["Ti", "4e", 0, 0.25, 0.5009], ["Ta", "4e", 0, 0.25, 0.832], ["Co", "4a", 0, 0, 0], ["Co", "8h", 0, 0.0076, 0.3353]], "relaxed_in": "r²SCAN", "starting_structure": "a calculated one from the Alexandria database"}, "ground_state": {"method": "r²SCAN", "program": "our DFT code", "energy_above_hull_meV_per_atom": 11, "magnetic_order": "ferromagnetic"}, "notes_on_the_results": {"notes": ["Within 1.5 eV of the Fermi level the density of states, per eV and atom and averaged over about 0.1 eV, is highest (2.56) at +1.25 eV. Within 1.5 eV of the Fermi level it is lowest (0.46) at −0.90 eV."]}, "run_times": {"this_property": ["Our DFT code, r²SCAN single point with density of states (12 atoms, 9×9×9 k-mesh, 16×16×16 k-mesh for the density of states, spin-polarised): 1.7 min on 16 vCPUs (AMD EPYC)."]}}